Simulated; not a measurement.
{"formula": "HgCl2", "space_group": "Pnma", "property": "the gap in a hybrid made for molecules, with unscreened exchange at long range", "method": {"name": "a long-range corrected hybrid, starting from the crystal as relaxed in r²SCAN+rVV10", "program": "dft", "settings": {"hybrid": "LC-wPBE"}, "run_in": "LC-ωPBE", "as_run": ["The DFT code calculated the crystal as relaxed in r²SCAN+rVV10, with no atom moved, in LC-ωPBE, which has no exact exchange at short range and 100% at long range, on PBE."], "in_general": "CAM-B3LYP (Yanai et al., 2004) and LC-ωPBE (Vydrov and Scuseria, 2006) lack a crystal's screening. Spin–orbit coupling and zero-point motion are left out. Allowing for those, in our tests CAM-B3LYP's gaps were 1 to 3 eV too wide in semiconductors and main-group oxides, and LC-ωPBE's 4 to 5, reaching 5 and 7 with partly filled d shells. CAM-B3LYP was within about 1 eV in alkali halides and alkaline-earth fluorides. The DFT code gives the levels and the moments. Our own scripts find the band edges, taking levels between the k-mesh's points from a like hybrid of shorter range."}, "notes": ["The DFT code calculated the crystal as relaxed in r²SCAN+rVV10, with no atom moved, in LC-ωPBE, which has no exact exchange at short range and 100% at long range, on PBE."], "values": {"band_gap_by_LC-ωPBE_in_eV": 9.64}, "structure": {"cell": {"a": 12.642, "b": 5.863, "c": 4.269}, "sites": [["Hg", "4c", 0.1249, 0.25, 0.0462], ["Cl", "4c", 0.2676, 0.25, 0.3831], ["Cl", "4c", 0.4833, 0.25, 0.7941]], "relaxed_in": "r²SCAN+rVV10", "starting_structure": "a measured one from the Crystallography Open Database"}, "notes_on_the_results": {"notes": ["Band gap (LC-ωPBE): 9.64 eV, direct, at Γ. r²SCAN+rVV10's own gap is 3.16 eV, and direct."]}, "run_times": {"this_calculation": ["LC-ωPBE single point (12 atoms, 30 k-points): 90 s on 16 vCPUs (Intel Xeon).", "The DFT code, double-range-separated hybrid single point with band energies (12 atoms, 30 k-points, bands at 8 k-points): 2.1 min on 16 vCPUs (AMD EPYC).", "Together these used 57 vCPU-minutes."]}}